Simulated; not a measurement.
{"material": "amorphous In₇₂Ge₂₈ oxide", "family": "amorphous oxide semiconductors", "design": {"base": "In", "second": "Ge", "second_percent": 28, "third": null, "third_percent": 0, "fourth": null, "fourth_percent": 0}, "nominal_atomic_percent": {"Ge": 10.61, "In": 27.27, "O": 62.12}, "method": "One cell of this glass, which learned potentials quenched from the melt and DFT then relaxed. One cell's values scatter about the glass's. Springs kept the hot anions from pairing. So fast a quench leaves more disorder than a real glass has, and the composition may really crystallise or unmix. VASP then calculated the cells in r²SCAN+rVV10 at one k-point, without spin. A cell counts as relaxed if no force is over 0.15 eV/Å. A learned potential proposes how the ions follow a strain or a field, and directions in which it slides are pinned. That can leave one cell's modulus a fifth too high. The moduli are Voigt's averages, an upper bound. Neighbours are counted within 1.32 times the cation's usual distance to its three nearest anions, and their means are over the cations. The mean bond length averages each kind of bond's median. The formation energy is from the elements' crystals and molecules, whose runs had their own cutoff and k-meshes, with no correction. The electrons' responses are plain r²SCAN's. ε∞ is from our DFT code, by perturbation theory on a 3×3×3 mesh, with the cells as VASP had relaxed them. The ions' part of κ is VASP's, with Born charges from a finite field at one k-point. The spectrum is VASP's, of independent electrons on a 3×3×3 mesh, with the empty bands raised by HSE06's shift. Tauc's line is fitted where α is 30,000 to 200,000 per cm, and no gap is given where it ends well below the cells' lowest transitions. The index is at 633 nm, from our DFT code's ε∞, with that spectrum's dispersion.", "check_against_measurements": {"summary": "Against measurements on dense films and bulk glasses of oxides and oxynitrides, this method's mean error, and its root-mean-square error in a change, were: density 1% low and 5% (45 cases); Young's modulus 18% low and 21% (29 cases); index 1% high and 3% (34 cases); dielectric constant κ 3% low and 37% (76 cases); Tauc gap 13% low and 23% (31 cases, and 1 with no value). Over amorphous materials of all sorts, they were 1% high and 2% for 50 bond lengths, and 1% high and 13% for 53 coordination numbers. No formation energy or thermal conductivity was compared. Those cases had ε∞ from VASP's finite field at one k-point, so the index and κ with our DFT code's ε∞ haven't been compared with measurements.", "properties": {"density": {"bar": "met", "least_change_taken_as_resolved": "12%"}, "Young's modulus": {"bar": "missed, with an error in a change of 21% (23% among films), against a bar of 11% and 64% for predicting no change", "least_change_taken_as_resolved": "26%"}, "refractive index": {"bar": "missed, with an error in a change of 4.1% among films, against a bar of 3.5% and 19% for predicting no change", "least_change_taken_as_resolved": "7%"}, "dielectric constant κ": {"bar": "missed, with an error in a change of 37% (45% among films), against a bar of 15% and 90% for predicting no change", "least_change_taken_as_resolved": "57%"}, "mean bond length": {"bar": "missed, with an error in a change of 2.7% among films, against a bar of 2% and 22% for predicting no change", "least_change_taken_as_resolved": "4%"}, "mean coordination number": {"bar": "missed, with an error in a change of 13% (15% among films), against a bar of 10% and 69% for predicting no change", "least_change_taken_as_resolved": "17%"}}}, "atoms_in_the_cell": {"Ge": 11, "In": 28, "O": 64}, "density_g_per_cm3": 6.231, "youngs_modulus_gpa": 95.103, "mean_coordination": 5.282, "mean_bond_length_angstrom": 2.075, "formation_energy_ev_per_atom": -1.779, "static_dielectric_constant": 15.157, "refractive_index": 2.07, "bulk_modulus_gpa": 91.176, "shear_modulus_gpa": 35.857, "electronic_dielectric_constant": 4.085, "hse06_gap_between_levels_at_gamma_ev": 2.489, "failures": [], "structure_from_the_learned_potential": {"cubic_cell_side_angstrom": 11.054, "positions_angstrom": {"Ge": [[10.258, 6.47, 1.012], [2.274, 9.96, 9.771], [5.443, 3.487, 0.797], [10.38, 9.568, 7.172], [7.806, 5.775, 9.265], [3.767, 2.287, 6.76], [2.516, 5.924, 10.871], [4.26, 8.436, 4.549], [9.473, 0.112, 3.354], [6.684, 2.1, 6.159], [1.348, 4.187, 1.74]], "In": [[10.66, 9.472, 0.584], [0.957, 1.022, 1.978], [6.455, 7.154, 6.487], [2.846, 7.371, 7.642], [9.864, 3.287, 3.268], [2.148, 10.452, 6.608], [9.055, 3.693, 0.107], [0.744, 5.644, 5.193], [9.946, 8.097, 4.12], [10.808, 7.023, 8.872], [5.247, 10.478, 8.258], [2.963, 1.955, 9.809], [7.306, 5.632, 3.184], [6.845, 1.906, 2.884], [7.158, 9.241, 1.816], [2.027, 7.389, 2.847], [4.905, 4.517, 8.757], [10.865, 1.29, 9.247], [1.103, 4.186, 8.07], [4.245, 5.215, 5.502], [3.552, 1.994, 3.712], [10.119, 1.452, 6.07], [8.918, 4.88, 6.117], [7.79, 9.059, 9.468], [7.464, 10.014, 5.714], [4.242, 10.397, 1.474], [5.333, 6.933, 0.564], [7.691, 0.793, 0.081]], "O": [[2.745, 4.331, 0.639], [10.815, 7.71, 2.146], [4.747, 6.234, 7.365], [10.537, 3.994, 5.067], [3.156, 0.975, 5.672], [9.095, 1.953, 10.13], [8.52, 0.58, 4.868], [8.243, 2.865, 6.395], [5.994, 8.633, 4.874], [10.679, 1.437, 3.894], [5.746, 5.066, 1.438], [1.844, 2.786, 2.712], [0.21, 2.423, 7.418], [3.028, 7.095, 1.048], [3.554, 9.044, 3.09], [8.72, 1.159, 2.124], [9.939, 7.577, 10.772], [6.627, 8.959, 7.55], [7.927, 6.107, 7.525], [4.897, 2.559, 2.181], [3.51, 9.144, 8.726], [9.695, 0.078, 7.807], [3.291, 0.035, 10.716], [2.309, 5.628, 6.532], [10.87, 10.329, 2.568], [0.385, 0.33, 0.076], [3.133, 3.448, 8.028], [8.558, 9.859, 0.311], [6.765, 7.303, 2.172], [9.049, 5.33, 1.553], [6.798, 4.415, 9.557], [3.753, 6.774, 4.227], [0.67, 5.586, 0.546], [7.876, 3.644, 3.492], [6.55, 0.476, 6.838], [6.292, 5.558, 5.106], [6.645, 10.78, 9.707], [5.439, 3.071, 7.016], [1.7, 6.127, 9.23], [8.927, 6.299, 4.499], [2.888, 0.43, 2.534], [7.111, 2.771, 0.765], [3.418, 3.381, 5.287], [7.061, 7.167, 10.038], [6.231, 0.098, 1.868], [9.21, 8.866, 5.966], [4.697, 2.99, 10.348], [5.801, 1.841, 4.652], [5.409, 8.979, 0.53], [1.147, 2.899, 9.849], [0.867, 7.645, 4.611], [0.856, 8.511, 7.542], [8.514, 9.553, 3.423], [1.521, 0.001, 8.596], [3.487, 8.898, 6.088], [4.15, 6.003, 10.07], [9.563, 8.643, 8.527], [10.817, 3.254, 1.421], [1.312, 5.357, 3.098], [1.327, 8.778, 10.58], [0.239, 10.555, 5.884], [10.725, 5.583, 7.242], [3.956, 1.041, 8.113], [9.417, 5.236, 9.734]]}}, "structure_relaxed_by_dft": {"cubic_cell_side_angstrom": 11.032, "positions_angstrom": {"Ge": [[10.247, 6.446, 1.026], [2.239, 9.94, 9.729], [5.434, 3.472, 0.814], [10.319, 9.548, 7.141], [7.813, 5.755, 9.258], [3.72, 2.282, 6.76], [2.529, 5.921, 10.844], [4.269, 8.417, 4.53], [9.477, 0.12, 3.332], [6.656, 2.118, 6.177], [1.362, 4.178, 1.733]], "In": [[10.626, 9.446, 0.571], [0.952, 1.052, 1.915], [6.464, 7.157, 6.476], [2.873, 7.344, 7.637], [9.867, 3.337, 3.25], [2.077, 10.388, 6.519], [9.053, 3.656, 0.096], [0.742, 5.63, 5.196], [9.931, 8.081, 4.135], [10.809, 7.045, 8.867], [5.201, 10.468, 8.266], [2.939, 1.978, 9.817], [7.295, 5.603, 3.176], [6.851, 1.888, 2.912], [7.147, 9.23, 1.838], [2.029, 7.374, 2.851], [4.915, 4.496, 8.742], [10.834, 1.274, 9.189], [1.078, 4.178, 8.069], [4.246, 5.193, 5.498], [3.538, 1.974, 3.72], [10.094, 1.485, 6.022], [8.894, 4.869, 6.107], [7.742, 9.041, 9.467], [7.436, 10.031, 5.736], [4.231, 10.376, 1.459], [5.342, 6.919, 0.567], [7.669, 0.795, 0.087]], "O": [[2.762, 4.313, 0.627], [10.803, 7.701, 2.149], [4.763, 6.225, 7.354], [10.525, 3.963, 5.085], [3.134, 0.945, 5.664], [9.071, 1.926, 10.078], [8.466, 0.597, 4.826], [8.224, 2.865, 6.424], [6.005, 8.646, 4.845], [10.652, 1.462, 3.877], [5.739, 5.059, 1.45], [1.854, 2.787, 2.721], [0.253, 2.395, 7.379], [3.035, 7.094, 1.05], [3.539, 9.04, 3.082], [8.712, 1.154, 2.093], [9.892, 7.546, 10.762], [6.587, 8.951, 7.555], [7.923, 6.1, 7.52], [4.896, 2.556, 2.209], [3.502, 9.105, 8.726], [9.638, 0.101, 7.734], [3.272, 0.03, 10.675], [2.32, 5.63, 6.511], [10.886, 10.341, 2.518], [0.414, 0.301, 0.014], [3.101, 3.459, 8.034], [8.534, 9.84, 0.313], [6.803, 7.283, 2.165], [9.066, 5.273, 1.59], [6.81, 4.385, 9.545], [3.776, 6.747, 4.197], [0.69, 5.576, 0.546], [7.869, 3.625, 3.536], [6.504, 0.496, 6.854], [6.3, 5.555, 5.101], [6.604, 10.777, 9.705], [5.402, 3.103, 7.008], [1.71, 6.122, 9.209], [8.946, 6.259, 4.476], [2.871, 0.443, 2.489], [7.115, 2.772, 0.785], [3.379, 3.371, 5.285], [7.049, 7.138, 10.037], [6.209, 0.093, 1.908], [9.126, 8.804, 5.976], [4.704, 2.965, 10.334], [5.775, 1.855, 4.666], [5.41, 8.962, 0.532], [1.102, 2.899, 9.846], [0.874, 7.634, 4.615], [0.837, 8.5, 7.488], [8.551, 9.531, 3.396], [1.495, 11.012, 8.518], [3.488, 8.869, 6.071], [4.167, 5.987, 10.049], [9.545, 8.666, 8.551], [10.82, 3.211, 1.397], [1.286, 5.349, 3.094], [1.285, 8.725, 10.506], [0.167, 10.498, 5.787], [10.7, 5.586, 7.243], [3.94, 1.066, 8.122], [9.428, 5.208, 9.728]]}}, "run_times": ["r²SCAN response to a field in our DFT code, 4 runs (103 atoms): 28 to 37 s each on one H100."]}